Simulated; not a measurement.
{"formula": "Ca3Cu4Si4", "space_group": "Immm", "property": "surface energy and work function", "of": {"face": "(1 1 4)", "termination": "Si, with Si at 0.23 Å and CaCu at 0.48 Å beneath it as cut"}, "method": {"name": "r²SCAN on a slab", "program": "dft", "known_error": "In our r²SCAN tests, work functions were 0.2 eV too low on average and up to 0.7 (37 faces of 16 crystals), and five elements' mean surface energies within 21% of measurement; compounds' are untested."}, "notes": ["The surface stress is rough: in our test on one face of a metal, it went from 0.8 to 1.9 N/m with the mesh and the thickness.", "The cut breaks 13.1 Ca–Cu (3.09 to 3.16 Å), 13.1 Ca–Si (3.12 to 3.14 Å), 7.9 Cu–Si (2.34 to 2.40 Å) and 2.6 Cu–Cu (2.91 Å) bonds per nm², for the two new faces together.", "The slab is bare and stoichiometric. A learned potential (PET-OMat) chose its cut and starting positions, from which r²SCAN relaxed it. A reconstruction may have been missed, and no other thickness was tried."], "structure": {"cell": {"a": 4.094, "b": 4.136, "c": 23.497}, "sites": [["Ca", "2a", 0, 0, 0], ["Ca", "4j", 0.5, 0, 0.1498], ["Cu", "4i", 0, 0, 0.2495], ["Cu", "4j", 0.5, 0, 0.4021], ["Si", "4i", 0, 0, 0.45], ["Si", "4j", 0.5, 0, 0.3026]], "relaxed_in": "r²SCAN", "starting_structure": "a calculated one from the Alexandria database", "slab": {"atoms": 44, "thickness_A": 10.4, "surface_cell": {"a": 5.82, "b": 13.42, "gamma": 77.7}}}, "values": {"surface_energy_J_per_m2": 1.07, "work_function_eV": 3.83, "tensile_surface_stress_averaged_over_directions_N_per_m": 0.0, "outer_atoms_move_out_from_slab_middle_A": {"Si": -0.15}}, "ground_state": {"method": "r²SCAN", "program": "dft", "energy_above_hull_meV_per_atom": 6, "magnetic_order": "none"}, "run_times": {"this_property": ["The learned potential PET-OMat, first guess at the structure, which DFT may not use (11 atoms): 7 s on 4 vCPUs (Intel Xeon).", "The learned potential PET-OMat, screening and relaxations of candidate slabs, 3 runs (at most 112 atoms): from 30 s (1 face) to 5.2 min (15 faces) on 16 vCPUs (AMD EPYC), summing to 6.3 min.", "r²SCAN relaxation in a fixed cell, 3 runs (cell with vacuum): from 48 s (55 atoms, 18 k-points, 6 steps) to 77 s (55 atoms, 18 k-points, 5 steps) on 16 vCPUs, summing to 3.1 min.", "r²SCAN single point (44 atoms, 50 k-points, cell with vacuum): 5 s on one H100 GPU.", "r²SCAN single point, 2 runs (11 atoms): 4.4 min (1,344 k-points) and 4.8 min (1,250 k-points) on 4 vCPUs (Intel Xeon).", "r²SCAN single point, 3 runs: from 60 s (55 atoms, 42 k-points, cell with vacuum) to 2.4 min (11 atoms, 1,344 k-points) on 16 vCPUs, summing to 4.4 min.", "Together these used 4.3 vCPU-hours and 5 s of an H100.", "These runs were for 3 cuts of its faces together."]}}